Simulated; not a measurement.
{"formula": "Li2PdO2", "space_group": "Immm", "property": "point defect", "of": {"defect": "Pd on Li's site"}, "method": {"name": "HSE06 supercell at one k-point, with the atoms held where r²SCAN left them after a search in PBEsol, and corrected for its size", "program": "VASP 6.6.1, with our DFT code for the band gap and the permittivities, and pydefect 0.10.1 for the correction"}, "notes": ["Charges from +3 to −1 were calculated, in a supercell of 80 atoms whose images lie 9.6 Å apart. There, at one mean-value k-point, away from Γ, VASP relaxed 15 defect structures with PBEsol, and then, with r²SCAN, the best at each charge that the defect held. A relaxation stops, often at its first step in the second functional, once it is predicted to gain under 4 meV more in the first or 8 meV in the second, and that gain is counted. One that runs out of steps may have up to 50 meV left. The size correction (after Kumagai and Oba) uses a static permittivity of 5.7 to 14.4 by axis.", "Where Pd has a partly filled d or f shell, its levels are less sure, since its structures and spins come from semilocal functionals, and a hybrid too can misplace such a shell.", "Only the nearest neighbours are listed, so longer bonds may be left out.", "In such a compound of Pd, HSE06's gap may be too wide as well as too narrow, and the levels' depths err with it.", "The remaining notes are on the crystal's structure and ground state.", "In our tests on compounds of Rh, Ir, Pd, Pt or Au with oxygen or a halogen, the gap in r²SCAN was typically 30 to 50% narrower than HSE06's, which may itself be too wide."], "values": {"host_band_gap_eV": 3.2, "stable_charges": [1, 0, -1], "transition_levels": [{"charges": "+1/0", "above_valence_band_eV": 1.17, "below_conduction_band_eV": 2.03}, {"charges": "0/-1", "above_valence_band_eV": 2.51, "below_conduction_band_eV": 0.69}]}, "structure": {"cell": {"a": 2.991, "b": 3.743, "c": 9.203}, "sites": [["Li", "4i", 0, 0, 0.2992], ["Pd", "2a", 0, 0, 0], ["O", "4j", 0.5, 0, 0.1509]], "relaxed_in": "r²SCAN", "starting_structure": "a measured one from the Crystallography Open Database"}, "ground_state": {"method": "r²SCAN", "program": "our DFT code", "energy_above_hull_meV_per_atom": 0, "magnetic_order": "none"}, "notes_on_the_results": {"notes": ["VASP then ran HSE06 on three of the defect's structures and on the perfect cell, with the atoms held. Those are the states that were stable in r²SCAN or might become so, with any other spin that lay lowest in PBEsol but that neither of the two could hold, and the hybrid hasn't tested any other charge. The valence-band top is the perfect cell's highest level, moved by r²SCAN's step from its k-point to the true top, and the gap of 3.2 eV is HSE06's by our DFT code.", "As the Fermi level rises through the gap, the defect's charge goes from +1 to 0, then −1. (+1/0) lies 1.17 eV above the valence-band top and 2.03 eV below the conduction-band bottom. (0/−1) lies 2.51 eV above the valence-band top and 0.69 eV below the conduction-band bottom.", "Counting from the valence-band top, the study from r²SCAN's energies, in the same gap, has (+1/0) at 1.38 eV; (0/−1) at 2.22 eV.", "At a charge of +1, it has 4 O at 1.98 to 2.35 Å, where Li had 4 O at 1.93 to 2.02 Å, and lies 0.4 Å off the site. At a charge of 0, with one unpaired electron and 70% of the atoms' spin on one Pd, it has 4 O at 2.05 to 2.44 Å, where Li had 4 O at 1.93 to 2.02 Å, and lies 0.5 Å off the site. At a charge of −1, it has 2 O at 2.08 Å, where Li had 4 O at 1.93 to 2.02 Å (of which 2 O are now 2.57 Å away), and lies 0.6 Å off the site."], "on_the_method": {"known_error": "This sort of defect wasn't checked systematically, but donors' levels deeper than 0.1 eV were 0.3 eV from measured ones on average, and anion vacancies' 0.5 eV."}}, "run_times": {"this_property": ["Our DFT code, r²SCAN single point (5 atoms, 200 k-points): 5 s on 4 vCPUs (AMD EPYC).", "Our DFT code, HSE06 single point with band energies (5 atoms, 243 k-points, bands at 6 k-points): 20 s on 16 vCPUs (AMD EPYC).", "Our DFT code, r²SCAN single point with band energies (5 atoms, 384 k-points, bands at 4 k-points): 7 s on 4 vCPUs (AMD EPYC).", "Our DFT code, r²SCAN DFPT Γ-point phonons, permittivity and Born charges with their ground state (5 atoms, 320 k-points, further k-points of its own for the field's response): 16 s on 16 vCPUs (AMD EPYC).", "pydefect, finite-size charge corrections, 17 runs: 2 to 4 s each on 4 vCPUs, summing to 50 s.", "Its runs, timed or not, include those on the perfect crystal, and the semilocal search for the defect's structures."]}}